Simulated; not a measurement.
{"formula": "SrZn2(AsO4)2", "space_group": "P2_1/c", "property": "point defect", "of": {"defect": "Tm on Sr's site"}, "method": {"name": "HSE06 supercell at one k-point, with the atoms held where r²SCAN left them after a search in PBEsol, and corrected for its size, with the 4f electrons of Tm held in the core, as many as Tm³⁺ has", "program": "VASP 6.6.1, with our DFT code for the band gap and the permittivities, and pydefect 0.10.1 for the correction", "known_error": "This sort of defect wasn't checked systematically, but donors' levels deeper than 0.1 eV were 0.3 eV from measured ones on average, and anion vacancies' 0.5 eV; any level at which the 4f shell of Tm gains or loses an electron is missing, and so is any charge that needs one."}, "notes": ["Charges from +1 to −1 were calculated, in a supercell of 104 atoms whose images lie 12.4 Å apart. There, at one mean-value k-point, away from Γ, VASP relaxed eleven defect structures with PBEsol, and then, with r²SCAN, the best at each charge that the defect held. A relaxation stops, often at its first step in the second functional, once it is predicted to gain under 4 meV more in the first or 8 meV in the second, and that gain is counted. One that runs out of steps may have up to 50 meV left. The size correction (after Kumagai and Oba) uses a static permittivity of 7.1 to 7.6 by axis.", "This Tm has its usual valence at a charge of +1, so at −1 the last electrons may be trapped on the host's atoms beside it. Only the nearest neighbours are listed, so longer bonds may be left out.", "The remaining notes are on the crystal's structure and ground state.", "The gap in r²SCAN is typically 20 to 30% too narrow, by our tests."], "caution": "Some of these results are doubtful; see the notes after them.", "values": {"host_band_gap_eV": 5.08, "stable_charges": null, "transition_levels": [{"charges": "+1/-1", "above_valence_band_eV": null, "below_conduction_band_eV": null}]}, "structure": {"cell": {"a": 8.597, "b": 9.753, "c": 9.278, "beta": 92.06}, "sites": [["Sr", "4e", 0.2487, 0.0834, 0.1149], ["Zn", "4e", 0.0769, 0.6851, 0.0485], ["Zn", "4e", 0.4276, 0.0735, 0.7217], ["As", "4e", 0.0595, 0.0827, 0.7512], ["As", "4e", 0.4503, 0.7033, 0.062], ["O", "4e", 0.0195, 0.0647, 0.312], ["O", "4e", 0.0607, 0.6255, 0.6151], ["O", "4e", 0.0693, 0.2002, 0.6189], ["O", "4e", 0.2382, 0.0664, 0.8324], ["O", "4e", 0.2832, 0.6322, 0.0002], ["O", "4e", 0.4164, 0.2056, 0.5677], ["O", "4e", 0.4283, 0.6331, 0.6186], ["O", "4e", 0.4746, 0.1037, 0.3025]], "relaxed_in": "r²SCAN", "starting_structure": "a measured one from the Crystallography Open Database"}, "ground_state": {"method": "r²SCAN", "program": "our DFT code", "energy_above_hull_meV_per_atom": 0, "magnetic_order": "none"}, "notes_on_the_results": {"notes": ["VASP then ran HSE06 on three of the defect's structures and on the perfect cell, with the atoms held. Those are the states that were stable in r²SCAN or might become so, and the hybrid hasn't tested any other charge. The valence-band top is the perfect cell's highest level, moved by r²SCAN's step from its k-point to the true top, and the gap of 5.1 eV is HSE06's by our DFT code.", "As the Fermi level rises through the gap, the defect's charge seems to go from +1 to −1. (+1/−1) isn't settled: at a charge of 0, the study in r²SCAN, with self-interaction taken out, traps its electron, and the hybrid binds it less than that study does, and by under 0.6 eV if at all, on a structure from that study. Whatever that state's energy, the charges +1 and −1 cross 4.14 eV above the valence-band top and 0.93 eV below the conduction-band bottom, so the donor level is at least that deep. The charge of −1 may not be stable at all, since the state at a charge of 0 may lie lower.", "Counting from the valence-band top, the study from r²SCAN's energies, in the same gap, has (+1/0) at 3.75 eV; (0/−1) unsettled at 4.19 eV. That study's energy at a charge of 0 isn't plain r²SCAN's, whose self-interaction tends to spread a carrier. The trapped electron's energy is taken from its orbital, as calculated in the same structure without that carrier. Not all of that study's levels are settled.", "At a charge of +1, it has 7 O at 2.29 to 2.52 Å, where Sr had 7 O at 2.56 to 2.74 Å. At a charge of −1, it has 6 O at 1.98 to 2.50 Å, where Sr had 7 O at 2.56 to 2.74 Å (of which 1 O is now 2.96 Å away), and lies 0.4 Å off the site, and one O atom has moved 0.9 Å off its site.", "With self-interaction taken out, the study in r²SCAN traps an electron 1.32 eV from the conduction-band bottom, at a charge of 0. Methods can differ by half an eV or more on such a carrier, even on one structure.", "The 4f electrons of Tm are held in the core, so any band edge, level or trapping that they would bring is left out. At a charge of −1 the extra electrons spread widely from each of the search's usual starting structures that settled in PBEsol, whose conduction band lies too low. So four distorted starting structures were relaxed again at a k-point where that band lies 0.46 eV higher. The lowest structure that kept those electrons localised was relaxed in r²SCAN at the usual k-point, and kept them there too.", "These further numbers aren't settled. A state at a charge of 0 isn't counted, since a carrier is bound less than in r²SCAN with its self-interaction taken out. If it is counted, then by HSE06's own states, at +1, 0 and −1, the metastable (+1/0) lies 0.49 eV below the conduction-band bottom.", "HSE06 often makes so wide a gap too narrow, by a few tenths of an eV or, in the widest, by over 2 eV, so levels may lie further from one edge or both than is given, and one just inside the true gap may be missed."]}, "run_times": {"this_property": ["Our DFT code, r²SCAN single point (52 atoms, 16 k-points): 14 s on 16 vCPUs (AMD EPYC).", "Our DFT code, HSE06 single point (52 atoms, 8 k-points): 3.6 min on 32 vCPUs (AMD EPYC).", "Our DFT code, r²SCAN single point with band energies (52 atoms, 36 k-points, bands at 4 k-points): 24 s on 16 vCPUs (AMD EPYC).", "Our DFT code, r²SCAN DFPT Γ-point phonons, permittivity and Born charges with their ground state (52 atoms, 16 k-points, further k-points of its own for the field's response): 5.8 min on 16 vCPUs (AMD EPYC).", "pydefect, finite-size charge corrections, 17 runs: 2 to 3 s each on 4 vCPUs, summing to 44 s.", "Its runs, timed or not, include those on the perfect crystal, and the semilocal search for the defect's structures."]}}